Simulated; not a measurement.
{"formula": "SrHfN2", "space_group": "R-3m", "property": "spin–orbit splittings at the band edges", "method": {"name": "r²SCAN with spin–orbit coupling", "program": "dft", "known_error": "In our tests on 11 semiconductors with no atom heavier than tellurium, r²SCAN's split-off energies were typically 5% under the measured ones (in Carrier and Wei, arXiv:cond-mat/0403409), while its gaps are usually too narrow, and its spin splittings have had only one test against measurement (Sakano et al., arXiv:1205.3005)."}, "notes": ["The bands, and so the gap, were made self-consistent with spin–orbit coupling, with no atom moved.", "The crystal has an inversion, which with time reversal keeps every level twofold, so no band's spins are split.", "Coordinates of k are in the reciprocal axes of the conventional cell.", "The remaining notes are on the crystal's structure and ground state.", "A real form can lie above another if it is made at high pressure or temperature. DFT can also misrank two forms, as r²SCAN puts rutile above anatase, and hcp Co above bcc."], "caution": "The crystal's structure or ground state is in some doubt; see the notes after the results.", "structure": {"cell": {"a": 3.341, "c": 17.712}, "sites": [["Sr", "3a", 0, 0, 0], ["Hf", "3b", 0, 0, 0.5], ["N", "6c", 0, 0, 0.2328]], "relaxed_in": "r²SCAN", "starting_structure": "a calculated one from the Materials Project"}, "values": {"r²SCAN_gap_without_the_coupling_eV": 0.63, "r²SCAN_gap_with_the_coupling_eV": 0.59, "valence_top_at": "Γ", "conduction_bottom_at": "zone-boundary point k = (0, 0.5, 1)", "valence_spin_splitting_meV": 0, "valence_spin_splitting_coefficient_α_eV_Å": 0, "conduction_spin_splitting_meV": 0, "conduction_spin_splitting_coefficient_α_eV_Å": 0}, "ground_state": {"method": "r²SCAN", "program": "dft", "energy_above_hull_meV_per_atom": 17, "magnetic_order": "none"}, "notes_on_the_results": {"notes": ["Without the coupling, the valence edge at Γ has three levels within 198 meV. With it, the second pair of levels there lies 88 meV lower than the first, and the third 247 meV lower. The closest fit to one threefold level has a split-off energy of 112 meV. That doesn't count as a value, since the fit misses one of the levels by 21 meV.", "Without the coupling, the conduction edge isn't a threefold level that lies clear of the other bands, so it gets no split-off energy.", "The remaining notes are on the crystal's structure and ground state.", "The crystal lies 17 meV per atom above another structure of this formula, one from the Materials Project in space group P4/nmm.", "At its size, the gap in r²SCAN is typically 20 to 40% too narrow, by our tests, and can be under half the real one."]}, "run_times": {"this_property": ["r²SCAN+SOC single point with band energies (4 atoms, 256 k-points, with a search for the band edges): 19 s on 4 vCPUs (AMD EPYC)."]}}